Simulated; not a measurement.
{"formula": "C13H14O5", "space_group": "P2_1", "property": "orbital make-up of the electronic states", "method": {"name": "r²SCAN+rVV10, with Löwdin's projections of the states", "program": "our DFT code", "known_error": "In our tests on 61 crystals, our DFT code and VASP agreed within 0.05 eV on a centre and 1 point on a share nine times in ten, but another choice of orbitals often changes a share by 10 to 60% of itself, and typically moves a centre by 0.1 eV, or by 0.3 for an early metal's d and 0.7 for a metal's p."}, "notes": ["Our DFT code projects the states on free atoms' orbitals, made orthogonal by Löwdin's method, and our own script averages over energy, so counts and shares are approximate.", "A shell's centre is the mean energy of the middle 80% of its filled states, over all its element's atoms, and its marks are the means around their 10% and 90% points. Its count includes its share of the bonds, so a formally empty shell has one too.", "Energies are from the valence-band top, and states are counted down to −12 eV. A shell may have gaps between its marks, so its centre is a mean and needn't be a level. Weight in a distant band can pull a mark far out, and the centre too.", "The shares of the highest filled and the lowest empty state are means over any states that are degenerate with them. Those within 0.3 eV can differ, since a flatter band nearby can outweigh that state.", "The rest of the states lies in shells that aren't named, such as most elements' outer s, or in no orbital, as between the atoms.", "The remaining notes are on the crystal's structure and ground state.", "In a crystal of molecules, the gap in r²SCAN+rVV10 was typically 35 to 45% narrower than by G₀W₀ in our tests."], "caution": "Some of these results are doubtful; see the notes after them.", "values": {"filled_shells": {"C 2p": {"electrons_per_atom": 2.7, "centre_eV": -4.71, "lower_mark_eV": -9.3, "upper_mark_eV": -1.0}, "H 1s": {"electrons_per_atom": 0.7, "centre_eV": -5.06, "lower_mark_eV": -10.1, "upper_mark_eV": -1.8}, "O 2p": {"electrons_per_atom": 4.5, "centre_eV": -3.66, "lower_mark_eV": -8.4, "upper_mark_eV": -0.5}}, "shares_within_0.3_eV_of_the_valence_band_top_percent": {"O 2p": 50, "C 2p": 36, "H 1s": 13, "the rest": 2}, "shares_within_0.3_eV_of_the_conduction_band_bottom_percent": {"C 2p": 83, "O 2p": 6, "H 1s": 3, "the rest": 8}, "shares_of_the_highest_filled_state_percent": {"O 2p": 58, "C 2p": 25, "H 1s": 15, "the rest": 2}, "shares_of_the_lowest_empty_state_percent": {"C 2p": 87, "H 1s": 2, "O 2p": 2, "the rest": 9}}, "structure": {"cell": {"a": 8.873, "b": 5.799, "c": 12.3, "beta": 107.29}, "sites": [["C", "2a", 0.055, 0, 0.3865], ["C", "2a", 0.1189, 0.795, 0.3605], ["C", "2a", 0.1105, 0.5665, 0.6779], ["C", "2a", 0.1469, 0.1422, 0.4721], ["C", "2a", 0.1654, 0.2047, 0.0138], ["C", "2a", 0.2388, 0.8469, 0.9538], ["C", "2a", 0.2384, 0.1041, 0.1314], ["C", "2a", 0.2588, 0.74, 0.8479], ["C", "2a", 0.2725, 0.733, 0.4201], ["C", "2a", 0.2735, 0.2839, 0.2235], ["C", "2a", 0.3001, 0.0795, 0.5327], ["C", "2a", 0.3628, 0.8742, 0.5066], ["C", "2a", 0.388, 0.8446, 0.0531], ["H", "2a", 0.0466, 0.6831, 0.2945], ["H", "2a", 0.0967, 0.3022, 0.491], ["H", "2a", 0.1503, 0.747, 0.9794], ["H", "2a", 0.1542, 0.9769, 0.145], ["H", "2a", 0.1665, 0.6626, 0.6232], ["H", "2a", 0.1812, 0.4113, 0.7095], ["H", "2a", 0.1639, 0.3697, 0.2223], ["H", "2a", 0.3212, 0.5725, 0.4007], ["H", "2a", 0.32, 0.575, 0.8709], ["H", "2a", 0.3301, 0.8521, 0.8104], ["H", "2a", 0.3214, 0.199, 0.3056], ["H", "2a", 0.3702, 0.19, 0.6002], ["H", "2a", 0.3578, 0.4102, 0.2106], ["H", "2a", 0.4812, 0.8215, 0.5539], ["O", "2a", 0.0974, 0.3881, 0.9973], ["O", "2a", 0.1057, 0.7057, 0.7722], ["O", "2a", 0.1778, 0.078, 0.9269], ["O", "2a", 0.3858, 0.9864, 0.1385], ["O", "2a", 0.5001, 0.7212, 0.0608]], "relaxed_in": "r²SCAN+rVV10", "starting_structure": "a measured one from the Crystallography Open Database"}, "ground_state": {"method": "r²SCAN+rVV10", "program": "our DFT code", "energy_above_hull_meV_per_atom": 224, "magnetic_order": "none"}, "notes_on_the_results": {"notes": ["What a shell has below the lowest energy that is counted, as in the 2s bands of N, O and F, is left out, so its count can be short. That limit may run through a band here, so the marks and centres of H 1s may depend on it."]}, "run_times": {"this_property": ["Our DFT code, r²SCAN+rVV10 single point with density of states (64 atoms, 45 k-points, 350-point k-mesh for the density of states): 5.1 min on 16 vCPUs (Intel Xeon)."]}}